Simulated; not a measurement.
{"formula": "Sr7CaIr2O12", "space_group": "R32", "property": "refractive index and optical absorption", "method": {"name": "r²SCAN by independent particles, moved to HSE06's gap, without excitons, local fields, phonons or spin–orbit coupling", "program": "dft", "known_error": "We have no test on magnets, and in our tests on 54 other crystals with direct gaps over 1.2 eV, it missed the refractive index measured below the gap by 3% on average."}, "notes": ["Spin–orbit coupling, which is left out, may change the gap and this spectrum.", "The onsets share the error of HSE06's gap. In our one test on a magnet of a 4d or 5d metal HSE06's gap was about 2 eV wider than the measured one, and in 44 magnetic insulators of 3d metals it missed by 0.7 eV on average.", "The remaining notes are on the crystal's structure and ground state.", "The ground state's two gaps alone don't show whether spin–orbit coupling has inverted the bands.", "The magnetic orders were compared without spin–orbit coupling, which is strong on Ir, and can change which is lowest.", "r²SCAN can choose the wrong magnetic order, or give one to a crystal that really has none."], "caution": "Some of these results are doubtful; see the notes after them.", "structure": {"cell": {"a": 9.754, "c": 11.656}, "sites": [["Sr", "3a", 0, 0, 0], ["Sr", "9d", 0.3655, 0, 0], ["Sr", "9e", 0.6366, 0, 0.5], ["Ca", "3b", 0, 0, 0.5], ["Ir", "6c", 0, 0, 0.2536], ["O", "18f", 0.0251, 0.8442, 0.6434], ["O", "18f", 0.0255, 0.1833, 0.152]], "relaxed_in": "r²SCAN", "starting_structure": "a calculated one from the Materials Project"}, "values": {"refractive_index_at_long_wavelengths": 2.32, "electronic_permittivity": 5.37, "refractive_index_at_589_nm": 1.41, "refractive_index_at_589_nm_by_polarisation": {"across c": 1.25, "along c": 1.69}, "birefringence_at_long_wavelengths": 0.279, "birefringence_at_589_nm": 0.777, "abbe_number": null, "onset_of_direct_absorption_at_1_per_μm_eV": 1.42, "onset_above_band_gap_eV": 0.05, "onset_of_direct_absorption_at_10_per_μm_eV": 1.47, "direct_absorption_at_589_nm_per_μm": 1.7, "efficiency_of_an_ideal_solar_cell_0.5_μm_thick_by_direct_absorption_percent": 20.8}, "ground_state": {"method": "r²SCAN", "program": "dft", "energy_above_hull_meV_per_atom": 2, "magnetic_order": "ferromagnetic"}, "notes_on_the_results": {"notes": ["Every transition is moved up by 1.21 eV, which makes the least direct gap 1.42 eV, as in HSE06. The band gap in HSE06 is 1.38 eV, and without phonons nothing is absorbed between the two.", "The transition across r²SCAN's least direct gap, at Γ, is forbidden or nearly so: its Kane energy 2|p|²/m is under 0.01 eV. No transition at that point up to 3.0 eV higher has a mean Kane energy of 1 eV. But absorption is strong just above that gap, so the transition across the least direct gap doesn't describe the edge.", "The polarisations' onsets lie close together: their spread, from where one reaches 1 per μm to where all do, is 0.05 eV.", "Up to 8 eV, the mean ε₂, smoothed, has 5 peaks, of which the lowest in energy and the most prominent are 7.5 at 1.6 eV, 1.4 at 3.7 eV, 1.6 at 4.5 eV and 4.8 at 6.9 eV.", "Light of 589 nm lies above the direct gap, so the index there is the real part of a complex one, which we haven't tested and which can change fast with the wavelength. The mean index rises by 1.0445 from 656 to 486 nm, for an Abbe number of 0.4, which doesn't count, since the crystal absorbs at or near those wavelengths.", "Sunlight (AM1.5G) offers 33.8 mA/cm² above the band gap of 1.38 eV, of which a film 500 nm thick on a mirror, with no reflection at its front, absorbs 21.2. With only the radiative loss of a perfect absorber with that gap, a film's efficiency would be 20.8%. That is as uncertain as the absorption near the edge.", "The shift exceeds the gap that it corrects, so the strength of the absorption near the edge is uncertain. Where that absorption is strong, the index is uncertain too, even at long wavelengths. In a magnet one shift for all transitions is crude, and those within an ion's own shell, which colour many such crystals, are missing. Its magnetic order, with its orbitals, has less symmetry than the given structure, and so adds to any difference between polarisations. Domains, or warmth, would average that part out. If p, d or f levels of Ir form a band edge, spin–orbit coupling mixes them, which can brighten a weak or forbidden transition, though not one that parity forbids.", "The order of its spins splits polarisations that the given structure makes alike, so the spread of the onsets is unsure, and the birefringence may owe something to that order.", "HSE06 can hold up moments and open a false gap in a compound of a 4d or 5d metal that is really a metal, as many ruthenates and molybdates are.", "The remaining notes are on the crystal's structure and ground state.", "A distortion to a lower symmetry strains the crystal by up to 0.8% and shifts atoms by up to 0.04 Å, which is averaged out in the structure that is given.", "Without a U, the gap in r²SCAN of a compound with moments on an open d shell can be several times too narrow."]}, "run_times": {"this_property": ["HSE06 single point with band energies (22 atoms, 3×3×3 k-mesh, bands at 9 k-points, spin-polarised): 2.4 min on 16 vCPUs (AMD EPYC).", "r²SCAN single point with independent-particle optics, 2 runs (22 atoms, 128 k-points, spin-polarised): 1.8 min (1 k-point for the optics, 76 empty bands) and 26 min (118 empty bands) on 16 vCPUs (AMD EPYC).", "Together these used 8.2 vCPU-hours."]}}